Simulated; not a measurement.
{"formula": "Bi2GeO5", "space_group": "Cmc2_1", "property": "core-level binding energy in X-ray photoemission", "of": {"line": "Ge 3d5/2"}, "method": {"name": "HSE06 without the valence electrons' spin–orbit coupling, with a core electron taken out of one atom in a supercell of 64 atoms, and the valence electrons relaxed (ΔSCF)", "program": "dft", "known_error": "In our tests without moments, this calculation in HSE06 put 15 measured lines of elements past Ti too low by 0.4 to 2.8 eV, so only differences between one element's crystals should be set against measurements."}, "notes": ["The hole leaves the supercell charged. The DFT code adds 0.44 eV for its periodic images, with the electrons' permittivity of 4.6 to 5.0 that it gives in r²SCAN.", "Counted from the valence band's top, an energy tells as much of that top as of the atom's charge, and a spectrum that is counted from the Fermi level would lie higher.", "The energies are the calculation's own, with no measured line to set their scale. In the supercell, the DFT code's search for a lower state of the electrons was off. Satellites, vibrations and surfaces are left out.", "The remaining notes are on the crystal's structure and ground state.", "With spin–orbit coupling a gap in r²SCAN is usually too narrow, so it needn't be nearer the real one than the gap without."], "caution": "The crystal's structure or ground state is in some doubt; see the notes after the results.", "values": {"binding_energy_from_the_valence_band_top_eV": 28.98, "counted_from": "the valence band's top"}, "structure": {"cell": {"a": 15.722, "b": 5.519, "c": 5.401}, "sites": [["Bi", "8b", 0.1684, 0.2193, 0], ["Ge", "4a", 0, 0.3138, 0.4578], ["O", "4a", 0, 0.4163, 0.7719], ["O", "8b", 0.0959, 0.1682, 0.4065], ["O", "8b", 0.2481, 0.0146, 0.7236]], "relaxed_in": "r²SCAN", "starting_structure": "a calculated one from the Materials Project"}, "ground_state": {"method": "r²SCAN", "program": "dft", "energy_above_hull_meV_per_atom": 9, "magnetic_order": "none"}, "notes_on_the_results": {"notes": ["The same calculation in plain r²SCAN gives 30.34 eV. Part of that difference is the core's own, and alike in all of the element's crystals.", "The remaining notes are on the crystal's structure and ground state.", "Learned potentials relaxed some other structures of this formula and put them higher, and DFT didn't calculate them, so one may still be lower.", "Without spin–orbit coupling, a wide gap in r²SCAN of an oxide of Bi is typically within about 10% of the measured edge of absorption."]}, "run_times": {"this_property": ["HSE06 single point (16 atoms, 24 k-points): 28 s on 16 vCPUs (AMD EPYC).", "r²SCAN DFPT permittivity and Born charges with their ground state (16 atoms, 36 k-points, 36-point k-mesh for the density and further k-points of its own for the field's response): 14 s on 16 vCPUs (AMD EPYC).", "pydefect, image-charge correction: 1 s on 4 vCPUs (AMD EPYC).", "HSE06 ΔSCF core-level binding energy from a ground state and a spin-polarised core-hole run (64 atoms, 6 k-points): 13 min on 32 vCPUs (AMD EPYC).", "r²SCAN single point (16 atoms, 24 k-points): 11 s on 4 vCPUs (AMD EPYC).", "r²SCAN ΔSCF core-level binding energy from a ground state and a spin-polarised core-hole run (64 atoms, 6 k-points): 76 s on 16 vCPUs (AMD EPYC).", "Together these used 7.5 vCPU-hours."]}}